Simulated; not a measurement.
{"formula": "CuRh2S4", "space_group": "Fd-3m", "property": "relaxed structure and ground state", "method": {"name": "OFR2", "program": "VASP 6.6.1", "in_general": "The crystal is relaxed with density functional theory in VASP, a plane-wave PAW code, using OFR2, a meta-GGA functional that takes the density's Laplacian in place of the orbitals' kinetic energy, with spin. DFT starts from a learned potential's guess (PET-MAD or PET-OMat) where that lies near the starting structure, and from the starting structure too where the guess goes far. A few collinear magnetic orders are tried wherever a moment survives, and the relaxation keeps the starting symmetry unless such an order lowers it. All this is at 0 K, for perfectly ordered crystals, without zero-point energy, spin–orbit coupling, a Hubbard U or long-range dispersion forces. VASP gives the energies, forces and stresses, and our own optimiser moves the atoms and the cell, with the stress corrected for the finite cutoff. In our tests 14 of 17 magnets with up to four atoms gave a result, for 4 to 38 core-hours each, and most larger ones hadn't after three hours on 16 CPUs. Its stress missed its energy's slope by enough to move the volumes of elemental H, Mn and Fe by 4 to 5%, and its forces on Zr were noisy by up to 0.08 eV/Å. Two elements that it doesn't take here converged in it to energies that seem too low by over 0.1 eV per atom, and a compound could do the same.", "caveats": ["In our tests this functional took one or more elements, which it isn't run on, to energies that seem too low by over 0.1 eV per atom. A compound could do the same."]}, "values": {"volume_Å3_per_atom": 16.64, "density_g_per_cm3": 5.67, "formation_energy_eV_per_atom": -0.533, "band_gap_eV": 0.0, "magnetic_order": "none"}, "structure": {"origin_choice": 2, "cell": {"a": 9.767}, "sites": [["Cu", "8a", 0.125, 0.125, 0.125], ["Rh", "16d", 0.5, 0.5, 0.5], ["S", "32e", 0.2588, 0.2588, 0.2588]], "relaxed_in": "OFR2", "starting_structure": "a measured one from the Crystallography Open Database", "before_relaxation": {"space_group": "Fd-3m", "origin_choice": 2, "cell": {"a": 9.791}, "sites": [["Cu", "8a", 0.125, 0.125, 0.125], ["Rh", "16d", 0.5, 0.5, 0.5], ["S", "32e", 0.259, 0.259, 0.259]]}}, "measured": ["Measured at an unlisted temperature: a = 9.791 Å (Riedel et al., Journal of Solid State Chemistry, 1981; COD 9012150). The relaxed volume is 0.7% smaller. In the measured cell, the relaxed fractional coordinates put every atom within 0.01 Å of its measured place."], "notes_on_the_results": {"notes": ["Relaxed CuRh₂S₄: space group Fd-3m, 14 atoms in the primitive cell, 16.64 Å³ per atom, 5.67 g/cm³", "Neighbours: Cu has 4 S at 2.26 Å [CuS₄ tetrahedron]. Rh has 6 S at 2.36 Å [RhS₆ octahedron, angles 86 to 94°]. S has 1 Cu at 2.26 Å and 3 Rh at 2.36 Å. The shortest Rh–Rh distance is 3.45 Å.", "Formation energy: −0.533 eV per atom, from fcc Cu (space group Fm-3m), fcc Rh (space group Fm-3m) and orthorhombic S₈ (space group Fddd).", "Magnetism: no moments. No lower state came from starting with parallel spins.", "Band gap (OFR2): none, so it is a metal. The density of states at the Fermi level, averaged over about 0.1 eV, is 0.74 per eV per atom."]}, "run_times": {"this_calculation": ["VASP, OFR2 single point, 4 runs (14 atoms): from 2.3 min (5×5×5 k-mesh, light settings) to 4.1 min (6×6×6 k-mesh) on 4 vCPUs (AMD EPYC), summing to 12 min.", "The learned potential PET-OMat, finite-difference Hessian to precondition DFT's relaxation (14 atoms): 9 s on 4 vCPUs (AMD EPYC).", "VASP, OFR2 relaxation (14 atoms, 5×5×5 k-mesh, 3 steps): 2.0 min on 16 vCPUs (Intel Xeon).", "VASP, OFR2 single point with band energies (14 atoms, 6×6×6 k-mesh, bands at 29 k-points): 3.5 min on 16 vCPUs (AMD EPYC).", "Together these used 2.3 vCPU-hours."]}}